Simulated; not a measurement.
{"formula": "WMo3S8", "space_group": "P-6m2", "property": "Seebeck coefficient against doping and temperature", "of": {"carriers": "holes"}, "method": {"name": "Boltzmann equation at a constant relaxation time, on r²SCAN's bands with spin–orbit coupling and without rVV10", "program": "The DFT code and BoltzTraP2 26.3.1", "known_error": "In our tests on 18 doped crystals with gaps under 1 eV in r²SCAN, it missed 76 measured coefficients by 24 μV/K in the median, and nine in ten by under 100. Our checks add no k-points between the lines that a note describes, so a value can occasionally be off by several times what they show, above all where many bands cross near an edge, as in a supercell."}, "notes": ["Each mass is that of one parabolic band with as many holes and the same conductivity or Seebeck coefficient. Those are of the holes alone, and count the undoped crystal's own among them.", "The values without an axis are for grains of all orientations side by side.", "While one sign of carrier conducts, the coefficient depends on how the relaxation time changes with energy, and not on its length. The second set of values has scattering in proportion to the density of states, which in doped crystals missed measurements by more, nearly always falling short, and sometimes had the wrong sign.", "Doping only moves the Fermi level in the static crystal's bands, which is crude at 10²¹ per cm³. Phonon drag and polarons are left out, and whether the crystal can be so doped or so heated isn't calculated."], "caution": "Some of these results are doubtful; see the notes after them.", "values": {"net_doping_per_cm3": [1e+18, 1e+19, 1e+20, 1e+21], "seebeck_coefficient_microvolt_per_K": {"300 K": [453, 258, 89, 33], "600 K": [539, 342, 160, 59], "900 K": [410, 396, 211, 83]}, "seebeck_coefficient_with_scattering_by_density_of_states_microvolt_per_K": {"300 K": [428, 236, 68, 18], "600 K": [504, 307, 118, 26], "900 K": [514, 348, 157, 34]}, "seebeck_coefficient_by_axis_microvolt_per_K": {"a": {"300 K": [460, 264, 87, 28], "600 K": [538, 341, 155, 54], "900 K": [409, 393, 207, 80]}, "c": {"300 K": [388, 192, 145, null], "600 K": [551, 361, 219, null], "900 K": [423, 437, null, null]}}, "conductivity_over_relaxation_time_1e18_per_ohm_m_s": {"300 K": [0.03, 0.3, 2.8, 29], "600 K": [0.029, 0.29, 2.9, 29], "900 K": [0.038, 0.29, 2.9, 28]}, "conductivity_over_relaxation_time_by_axis_1e18_per_ohm_m_s": {"a": {"300 K": [0.041, 0.41, 4.0, 38], "600 K": [0.04, 0.4, 4.0, 37], "900 K": [0.052, 0.4, 3.9, 37]}, "c": {"300 K": [0.0088, 0.077, 0.36, null], "600 K": [0.0066, 0.064, 0.68, null], "900 K": [0.01, 0.076, null, null]}}, "undoped_seebeck_coefficient_microvolt_per_K": {"600 K": -143, "900 K": -73}, "undoped_seebeck_coefficient_with_scattering_by_density_of_states_microvolt_per_K": {"600 K": 700, "900 K": 487}, "undoped_seebeck_coefficient_by_axis_microvolt_per_K": {"a": {"600 K": -131, "900 K": -69}, "c": {"600 K": -270, "900 K": null}}, "undoped_conductivity_over_relaxation_time_1e18_per_ohm_m_s": {"600 K": 0.00057, "900 K": 0.024}, "undoped_conductivity_over_relaxation_time_by_axis_1e18_per_ohm_m_s": {"a": {"600 K": 0.00078, "900 K": 0.033}, "c": {"600 K": 0.00015, "900 K": 0.0067}}, "undoped_carriers_of_each_sign_per_cm3": {"600 K": 9300000000000000.0, "900 K": 4.2e+17}, "fermi_level_below_the_valence_band_top_eV": {"300 K": [-0.08, -0.01, 0.1, 0.46], "600 K": [-0.2, -0.08, 0.08, 0.45], "900 K": [-0.33, -0.16, 0.04, 0.44]}, "conductivity_mass_in_electron_masses": {"300 K": [0.94, 0.95, 1.0, 0.97], "600 K": [0.97, 0.97, 0.97, 0.98], "900 K": [0.97, 0.97, 0.97, 0.99]}, "seebeck_mass_in_electron_masses": {"300 K": [0.73, 0.72, 0.68, 1.1], "600 K": [0.71, 0.71, 0.72, 1.0], "900 K": [0.74, 0.74, 0.76, 0.96]}, "highest_power_factor_over_relaxation_time_1e10_W_per_m_K2_s": {"300 K": 3.3, "600 K": 10, "900 K": 19}, "doping_at_that_power_factor_per_cm3": {"300 K": 9e+20, "600 K": 9e+20, "900 K": 9e+20}, "seebeck_coefficient_at_that_power_factor_microvolt_per_K": {"300 K": 35, "600 K": 61, "900 K": 86}, "with_a_coefficient_of_at_least_100_microvolt_per_K": {"highest_power_factor_over_relaxation_time_1e10_W_per_m_K2_s": {"300 K": 2.5, "600 K": 8.1, "900 K": 18}, "doping_at_that_power_factor_per_cm3": {"300 K": 4e+19, "600 K": 2e+20, "900 K": 6e+20}, "seebeck_coefficient_at_that_power_factor_microvolt_per_K": {"300 K": 156, "600 K": 108, "900 K": 101}}, "gap_of_these_bands_eV": 1.0}, "structure": {"cell": {"a": 3.172, "c": 24.897}, "sites": [["W", "1a", 0, 0, 0], ["Mo", "1b", 0, 0, 0.5], ["Mo", "2h", "1/3", "2/3", 0.2503], ["S", "2g", 0, 0, 0.1878], ["S", "2g", 0, 0, 0.3128], ["S", "2h", "1/3", "2/3", 0.0627], ["S", "2h", "1/3", "2/3", 0.4375]], "relaxed_in": "r²SCAN+rVV10", "starting_structure": "a calculated one from the Alexandria database"}, "ground_state": {"method": "r²SCAN+rVV10", "program": "dft", "energy_above_hull_meV_per_atom": 0, "magnetic_order": "none"}, "notes_on_the_results": {"notes": ["The undoped crystal's own electrons and holes change the coefficient by 10 μV/K or more up to 10¹⁸ per cm³ at 900 K, and the second set's often at heavier doping and lower temperature too. Those values hang on the gap, and on giving electrons and holes the same relaxation time. r²SCAN usually makes a gap too narrow.", "The bands have a gap of 1.00 eV, against a gap of 1.02 eV without spin–orbit coupling.", "The sums count the calculated bands' states within 1.2 eV of the band edges, with BoltzTraP2's limit on the Fermi function's argument (fd._FD_XMAX) set to 60. For the second set, our script finds the mean squared velocity at each energy in bins of 0.005 meV, on up to eight randomly shifted k-meshes.", "BoltzTraP2 interpolated the bands from 261 k-points that symmetry leaves distinct, and misses further points near the edges by about 1 meV. The crystal's lattice planes lie up to 24.9 Å apart, so each k-point near a band edge was put on a line of 16 across the zone, at right angles to those planes. As a check, the sums were repeated with lines of half as many, and with a Fourier series that is smoother from one line to the next, each time with other random shifts. That changes the given tables of Seebeck coefficients and conductivities by 5% or less, with a coefficient's size taken as at least 86 μV/K and at most 500. Any that it changes by over 5%, or doesn't give, is null, as is an axis's coefficient wherever its conductivity is. So is any mass or power factor that rests on one, or itself changes by over 10%, or whose best doping isn't settled.", "The undoped values hang on the gap, and the coefficient above all on the assumption that electrons and holes have the same relaxation time. At 600 and 900 K the two sets disagree even in its sign, so the bands alone don't settle it. At 600 K they hold only for a perfect crystal, since a real one's defects can outnumber so few carriers. At 300 K so few carriers cross the gap that they aren't given.", "The highest power factor is sought among the dopings of 10¹⁷ to 10²¹ per cm³ that give the coefficient the carriers' own sign, and leave the Fermi level within 0.5 eV of the gap. At 300, 600 and 900 K its coefficient is under 100 μV/K in size, so the carriers' own conduction of heat would leave a poor thermoelectric.", "The remaining notes are on the crystal's structure and ground state.", "The crystal's relaxation began in space group P3m1 with 12 atoms in the primitive cell, and ended within 0.03 Å of the higher symmetry of space group P-6m2.", "At its size, the gap in r²SCAN+rVV10 is typically 20 to 40% too narrow, by our tests, and can be under half the real one."]}, "run_times": {"this_property": ["r²SCAN single point, 2 runs (12 atoms): 7 s (49 k-points) and 17 s (288 k-points) on 4 vCPUs (AMD EPYC).", "r²SCAN single point with band energies, 3 runs (12 atoms, 49 k-points): from 9 s (bands at 8 k-points) to 18 s (bands at 53 k-points) on 4 vCPUs (AMD EPYC), summing to 37 s.", "r²SCAN+SOC single point with band energies, 3 runs (12 atoms, 49 k-points): from 16 s (bands at 38 k-points) to 1.8 min (bands at 200 k-points) on 16 vCPUs, summing to 2.5 min.", "BoltzTraP2, band interpolation and Boltzmann transport, 3 runs (12 atoms, 26 bands): from 37 s (145 irreducible k-points) to 2.0 min (261 irreducible k-points) on 4 vCPUs (Intel Xeon), summing to 4.1 min.", "Together these used 60 vCPU-minutes."]}}